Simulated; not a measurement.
{"fragment": "H2O", "formula": "H2O", "covered_by": "CO*, 10 in the cell, or 9.8 a nm²", "face": "Ru(0001)", "about": "Part of a network of reactions for the thermal atomic layer deposition of Ru on itself. The slab was cut from the crystal at rev-vdW-DF2's lattice (a = 2.711, c = 4.276 Å), and is 6.4 Å thick, with its lowest 50% of atoms held. In rev-vdW-DF2's tests of this slab with Cl, CO and an adatom, a finer k-mesh than the energies' moved an energy of adsorption by up to 0.01 eV (0.5%), a wider cell (where the site was the same) by 0.01 eV (0.6%), and more held layers by 0.07 eV (3.3%), where the percentages are of those energies' mean size.", "method": "Plane-wave PAW DFT in our DFT code. rev-vdW-DF2 made the structures and vibrations, from starts that learned potentials proposed, and r²SCAN+rVV10, optB88-vdW and RPBE are single points on those structures. optB88-vdW is close kin to rev-vdW-DF2, so their agreement shows little. RPBE has no dispersion, so it binds large fragments too weakly, to the slab and to each other. A star marks what is adsorbed. Energies are electronic, with no zero-point energy unless they say so. PET-MAD ran with D3 dispersion. The slab is Ru64, with its lowest 32 atoms held, in a cell of 1.02 nm² by 22.5 Å, with a dipole correction. Its k-mesh is 2×2 shifted for structures and 3×3 shifted for energies, which are extrapolated from a Gaussian smearing of 0.2 eV. Each energy had a search for lower electronic states. rev-vdW-DF2's also tested for a magnet, and the other methods have spin only where it found one. In a bond or a structure the slab's atoms are marked (s) and the layer's (l), and z is from the slab's highest atom under the layer alone. Atoms count as bonded within 1.22 times the sum of their covalent radii plus 0.1 Å, and hollows of different stacking aren't told apart. Wavenumbers are with the slab held still, so by the reduced mass the stretch of a bond to one of its atoms is too low, by up to about half where that atom is much the lighter. The layer is held still too, so the stretch of a heavy atom's bond to one of its light atoms can be several times too low. The layer's copies are spectators, and whatever the equation names is added to them. Every structure has that same count, which stay whole on the slab but are arranged anew, and its energy is taken against the layer alone, as its own search arranged it, which needn't be the lowest way. What is added can squeeze the spectators into the rest of a small cell, which can cost more than on a wide face at this coverage. Only a metal atom that is added, bare or in a complex, may bond to spectators, and not if one of its ligands is their like. Any other bond to one counts as another species, and so as another step. Whether such a layer would form, or last at a process's temperature, isn't tested here.", "the_layer_alone_in_rev-vdW-DF2": {"copies_by_their_bonds": {"C to 3 Ru": 7, "C to 1 Ru": 3}}, "known_errors": ["Against 9 binding energies of H, O and small molecules on Ru, Rh and Ir, derived from measurements, the mean absolute error was 0.33 eV (29% of the mean size) in rev-vdW-DF2, 0.49 (43%) in r²SCAN+rVV10, 0.33 (29%) in optB88-vdW and 0.29 (25%) in RPBE. In rev-vdW-DF2, all of them were too strong. RPBE's error is mostly that of NH₃ and two alkanes, which it binds too weakly or not at all. In rev-vdW-DF2, 7 differences between them of over 0.2 eV (0.61 on average) were 25% off, and 100% had the right sign. So rev-vdW-DF2 missed our pass mark (0.2 eV and 25%, with differences under 50% off and 85% right in sign). Trends between faces are barely tested. No measured case had a halogen, a precursor or a large ligand, or was on Mo or a compound.", "That check is of clean faces. Among spectators only two values were checked, water's binding among O on Ru and CO's barrier to burning among O on Rh (with 0.44 of a layer, against the measured 0.5), and the mean absolute error was 0.18 eV (20% of the mean size) in rev-vdW-DF2, 0.33 (37%) in r²SCAN+rVV10, 0.18 (21%) in optB88-vdW and 0.27 (30%) in RPBE. These are too few for a pass.", "A lower arrangement may exist. A fragment that is no step's reactant has seldom had such a start.", "Of 161 random states and tops on covered faces, a search twice as long from another seed found one lower by over 0.1 eV for 29 (18%), by 1.12 eV at most, and only a higher one for 25. It found one for 1 of the 2 that had none.", "In 14 random cases with no spin in the narrower cells, VASP's r²SCAN+rVV10 gave the saddles' heights over their two ends within 0.008 eV of this program's on average (1.0% of their mean size), and 0.04 eV at worst."], "search": "The learned potential PET-MAD relaxed 56 starts, and then 32 changes to the lowest. Another learned potential relaxed the lowest again. DFT relaxed 5 of the proposed structures.", "reaction": "H2O(g) → H2O*", "its_energy_eV": {"covered": {"rev-vdW-DF2": -1.08, "r²SCAN+rVV10": -1.25, "optB88-vdW": -1.08, "RPBE": -0.27, "range": "0.98 eV, 107% of their mean size (0.17 eV without RPBE)", "signs": "agree"}, "clean": {"rev-vdW-DF2": -0.61, "r²SCAN+rVV10": -0.74, "optB88-vdW": -0.61, "RPBE": -0.17}}, "rise_from_the_clean_face_eV": {"rev-vdW-DF2": -0.47, "r²SCAN+rVV10": -0.5, "optB88-vdW": -0.47, "RPBE": -0.1, "range": "0.40 eV, 104% of their mean size (0.03 eV without RPBE)", "signs": "agree"}, "in_rev-vdW-DF2": {"bonded": "O to 1 Ru", "bonded_on_the_clean_face": "O to 1 Ru", "bonds_to_the_slab_Å": {"O1–Ru(s)": [2.22]}, "own_bonds_Å": {"O1–H2": 0.99, "O1–H3": 0.99}, "bader_charge_e": 0.1, "bader_charges_e": {"O1": -1.12, "H2": 0.61, "H3": 0.61}, "work_function_eV": {"the_layer_alone": 6.91, "with_it": 6.61}, "wavenumbers_cm-1": "168 214 298 412 624 773 1600 3390 3448", "to_the_nearest_spectators_Å": ["H2–O(l) 1.93", "H3–O(l) 1.93", "O1–C(l) 3.05"], "structure_Å": "O1 0.00 0.00 2.14; H2 0.79 -0.44 2.53; H3 -0.79 -0.43 2.54; Ru(s) 0.00 0.09 -0.08; O(l) 2.41 -1.48 2.52; O(l) -2.42 -1.46 2.53; C(l) 2.52 1.60 1.52"}, "run_times": ["a search for a fragment's layers with the learned potential PET-MAD (104 atoms): 2,716 s on 16 vCPUs (AMD EPYC).", "anneals by molecular dynamics, and relaxations with a learned potential, and not DFT (84 atoms): 67 s on one shared H100.", "relaxations with a learned potential, and not DFT, 2 runs (84 to 87 atoms): 2 s each on one shared H100.", "rev-vdW-DF2 relaxation of a slab in our DFT code, 9 runs (84 to 87 atoms): 60 to 220 s each on 16 vCPUs (AMD EPYC, Intel Xeon).", "rev-vdW-DF2 single point on a slab in our DFT code, with a search for lower electronic states, 3 runs (84 to 87 atoms): 22 to 340 s each on 16 vCPUs (AMD EPYC).", "a search for a fragment's poses with the learned potential PET-MAD (67 atoms): 61 s on 16 vCPUs (AMD EPYC).", "a search for a fragment's poses among spectators with the learned potential PET-MAD (87 atoms): 357 s on 16 vCPUs (Intel Xeon).", "r²SCAN+rVV10 single point on a slab in our DFT code, with a search for lower electronic states, 2 runs (84 to 87 atoms): 137 to 159 s each on 16 vCPUs (AMD EPYC).", "optB88-vdW single point on a slab in our DFT code, with a search for lower electronic states, 2 runs (84 to 87 atoms): 42 to 45 s each on 16 vCPUs (AMD EPYC).", "RPBE single point on a slab in our DFT code, with a search for lower electronic states, 2 runs (84 to 87 atoms): 32 to 38 s each on 16 vCPUs (AMD EPYC).", "rev-vdW-DF2 force constants of an adsorbate by finite differences in our DFT code (87 atoms): 271 s on 16 vCPUs (AMD EPYC)."]}